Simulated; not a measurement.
{"formula": "Cu2O", "space_group": "Pn-3m", "property": "point defect", "of": {"defect": "Cd on Cu's site"}, "method": {"name": "HSE06 supercell at one k-point, with the atoms relaxed from where r²SCAN left them after a search in PBEsol, and corrected for its size, with r²SCAN's changes of energy in a larger supercell of 120 atoms", "program": "VASP 6.6.1, with our DFT code for the band gap and the permittivities, and pydefect 0.10.1 for the correction", "known_error": "Twenty donors' levels were 0.13 eV from measured ones on average, but the eight deeper than 0.1 eV were 0.3 off and the worst 1.2; those tests had no larger supercell and no relaxation in the hybrid."}, "notes": ["Charges from +1 to −1 were calculated, in a supercell of 54 atoms whose images lie 9.5 Å apart. There, at one mean-value k-point, away from Γ, VASP relaxed eight defect structures with PBEsol, and then, with r²SCAN, the best at each charge that the defect held. A relaxation stops, often at its first step in the second functional, once it is predicted to gain under 4 meV more in the first or 8 meV in the second, and that gain is counted. One that runs out of steps may have up to 50 meV left. The size correction (after Kumagai and Oba) uses a static permittivity of 9.2.", "Only the nearest neighbours are listed, so longer bonds may be left out.", "The remaining notes are on the crystal's structure and ground state.", "r²SCAN binds monovalent Cu in oxides too weakly against divalent Cu and the metal, by about 0.1 eV for each Cu atom in our test against measurement. So it makes Cu₂O unstable against CuO and Cu, though the real one is stable.", "r²SCAN puts Cu's and Ag's filled d levels too high, so such a compound's gap is typically 0.8 to 1.5 eV too narrow, and can close."], "structure": {"origin_choice": 2, "cell": {"a": 4.246}, "sites": [["Cu", "4b", 0, 0, 0], ["O", "2a", 0.25, 0.25, 0.25]], "relaxed_in": "r²SCAN", "starting_structure": "a measured one from the Crystallography Open Database"}, "values": {"host_band_gap_eV": 2.03, "stable_charges": [1, 0, -1], "transition_levels": [{"charges": "+1/0", "above_valence_band_eV": 1.27, "below_conduction_band_eV": 0.76}, {"charges": "0/-1", "above_valence_band_eV": 1.84, "below_conduction_band_eV": 0.19}], "capture_of_a_carrier": {"charge_before": 0, "captures": "hole", "zero_phonon_line_eV": 1.27, "relaxation_energy_eV": 0.29, "mean_phonon_energy_meV": 38, "huang_rhys_factor": null, "classical_barrier_to_nonradiative_capture_eV": 0.84, "emission_peak_if_radiative_eV": 0.98, "emission_width_at_300_K_eV": 0.31}}, "ground_state": {"method": "r²SCAN", "program": "our DFT code", "energy_above_hull_meV_per_atom": 27, "magnetic_order": "none"}, "notes_on_the_results": {"notes": ["VASP then relaxed the perfect cell and three of the defect's structures in HSE06, on the same lattice. The perfect cell's atoms moved by up to 0.01 Å, which gained 0.01 eV, and the defect's structures were given the same moves beforehand. The valence-band top is the perfect cell's highest level, moved by r²SCAN's step from its k-point to the true top, and the gap of 2.0 eV is HSE06's by our DFT code.", "With r²SCAN, VASP also relaxed the states that are stable or nearly so in a larger supercell, of 120 atoms whose images lie 12.7 Å apart, and corrected them likewise. That changed their energies by +0.05 eV at +1, +0.04 eV at 0 and −0.03 eV at −1. HSE06 wasn't run in that cell, and its energies at those charges are given the same changes.", "As the Fermi level rises through the gap, the defect's charge goes from +1 to 0, then −1. (+1/0) lies 1.27 eV above the valence-band top and 0.76 eV below the conduction-band bottom. (0/−1) lies 1.84 eV above the valence-band top and 0.19 eV below the conduction-band bottom.", "Counting from the valence-band top, the study from r²SCAN's energies, in the same gap, has (+1/0) at 1.28 eV; (0/−1) at 1.77 eV.", "At a charge of +1, it has 2 O at 2.08 Å, where Cu had 2 O at 1.84 Å. At a charge of 0, with one unpaired electron and 43% of the atoms' spin on one Cd and two Cu, it has 2 O at 2.21 Å, where Cu had 2 O at 1.84 Å, and lies 0.5 Å off the site. At a charge of −1, it has 2 O at 2.34 Å and 3 Cu at 2.76 to 2.84 Å, where Cu had 2 O at 1.84 Å and 1 Cu at 3.01 Å, and lies 0.5 Å off the site.", "The defect's own relaxation in HSE06 gained 0.02 eV at +1, 0.05 eV at 0 and 0.09 eV at −1.", "At a charge of 0 the defect can capture a hole from the valence-band top, which frees 1.27 eV. The atoms then move, by 7.6 amu^½ Å in mass-weighted distance, and give 0.29 eV to phonons, so the emission peaks at 0.98 eV. By the forces that set off that motion, the phonons' mean energy is 38 meV, and so the Huang–Rhys factor is 7.6. That makes the band 0.25 eV wide at half its height in the cold, and 0.31 eV at 300 K. The two states' parabolas cross 0.84 eV up, which is the classical barrier to capture without light. Any error in HSE06's gap passes into these energies. Stiff modes rule the phonons' mean energy, and far softer ones the atoms' motion, so that Huang–Rhys factor can't be trusted. In our one test, HSE06 put the emission of C in GaN 0.6 eV too low."]}, "run_times": {"this_property": ["Our DFT code, r²SCAN single point (6 atoms, 108 k-points): 4 s on 4 vCPUs (AMD EPYC).", "Our DFT code, HSE06 single point (6 atoms, 256 k-points): 11 s on 16 vCPUs (AMD EPYC).", "Our DFT code, r²SCAN single point with band energies (6 atoms, 256 k-points, bands at 4 k-points): 6 s on 4 vCPUs (AMD EPYC).", "Our DFT code, r²SCAN DFPT Γ-point phonons, permittivity and Born charges with their ground state (6 atoms, 500 k-points, 500-point k-mesh for the density and further k-points of its own for the field's response): 13 s on 16 vCPUs (AMD EPYC).", "pydefect, finite-size charge corrections, 17 runs: 2 s each on 4 vCPUs, summing to 34 s.", "Its runs, timed or not, include those on the perfect crystal, and the semilocal search for the defect's structures."]}}